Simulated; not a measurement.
{"formula": "BaCeNiSe4", "space_group": "P2_1/m", "property": "plasma frequency and Fermi velocity", "method": {"name": "r²SCAN+rVV10", "program": "The DFT code and BoltzTraP2 26.3.1", "known_error": "In our tests on 28 metals, its plasma frequencies missed the measured ones by 13% in the median and were mostly too high, most of all in the magnets Fe and FeSn, at 1.7 and 2.6 times the measured."}, "notes": ["BoltzTraP2 interpolated the bands from 9145 irreducible k-points. The sums over the Fermi surface are at 300 K, without spin–orbit coupling. The plasma frequency is Drude's, unscreened. All electrons are taken to have one mean free path λ, which isn't calculated. Correlations that make electrons heavier are left out.", "These are the figures of the magnetic order that is given, and can change much with that order.", "Where Ce's 4f states lie at the Fermi level, their correlation can make the real velocity and plasma frequency far lower.", "The remaining notes are on the crystal's structure and ground state.", "r²SCAN leaves the 4f electron of trivalent Ce at the Fermi level, which can make an insulator a metal. A partly filled 4f shell has several states in r²SCAN, and a calculation can end in one that is up to 0.1 eV per atom above the lowest.", "Without a U, r²SCAN+rVV10 can turn an insulating sulfide or selenide with moments into a metal, as r²SCAN did GaV₄S₈ in our tests, though most such metals had no gap in HSE06 either.", "r²SCAN+rVV10 can give a metal moments that are too large, or that the real one lacks, and can choose the wrong order."], "values": {"plasma_frequency_eV": 1.53, "rms_fermi_velocity_1e5_m_per_s": 1.99, "resistivity_times_mean_free_path_1e-16_ohm_m2": 62.8, "lowest_plasma_frequency_eV": 0.22, "highest_plasma_frequency_eV": 2.41, "resistivity_times_mean_free_path_along_best_axis_1e-16_ohm_m2": 41.5, "resistivity_times_mean_free_path_along_worst_axis_1e-16_ohm_m2": 773}, "structure": {"cell": {"a": 7.064, "b": 6.096, "c": 8.916, "beta": 108.3}, "sites": [["Ba", "2e", 0.2396, 0.25, 0.4336], ["Ce", "2e", 0.2378, 0.25, 0.9408], ["Ni", "2e", 0.7407, 0.25, 0.8071], ["Se", "2e", 0.9093, 0.25, 0.0807], ["Se", "2e", 0.9273, 0.25, 0.6328], ["Se", "4f", 0.4869, 0.5062, 0.7742]], "relaxed_in": "r²SCAN+rVV10", "starting_structure": "a calculated one from the Alexandria database"}, "ground_state": {"method": "r²SCAN+rVV10", "program": "dft", "energy_above_hull_meV_per_atom": 53, "magnetic_order": "antiferromagnetic"}, "notes_on_the_results": {"notes": ["The plasma frequency is 2.41 eV along b, 1.05 at 2° from a and 0.22 at 2° from the normal to the ab plane, with a root mean square of 1.53. On their own k-mesh, these sums have 0.59 states per eV and atom at the Fermi level.", "The resistivity times λ is 41.5 × 10⁻¹⁶ Ω m² along b, 44.6 at 2° from a and 773 at 2° from the normal to the ab plane, with a harmonic mean of 62.8."]}, "run_times": {"this_property": ["r²SCAN+rVV10 single point with band energies, 33 runs (14 atoms, 252 k-points, spin-polarised): from 3.4 min (bands at 63 k-points) to 6.9 min (bands at 541 k-points) on 16 vCPUs (Intel Xeon), summing to 2.6 h.", "BoltzTraP2, band interpolation and Boltzmann transport, 4 runs (14 atoms, 10 bands): from 4 s (63 irreducible k-points) to 13 s (1,208 irreducible k-points) on 4 vCPUs (AMD EPYC), summing to 26 s.", "BoltzTraP2, band interpolation and Boltzmann transport, 2 runs (14 atoms, 10 bands): 24 s (3,245 irreducible k-points) and 3.8 min (9,145 irreducible k-points) on 32 vCPUs (AMD EPYC).", "Together these used 43 vCPU-hours."]}}